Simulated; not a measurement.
{"formula": "YMg3Ni7Rh", "space_group": "R3m", "property": "orbital make-up of the electronic states", "method": {"name": "r²SCAN, with Löwdin's projections of the states", "program": "our DFT code", "known_error": "In our tests on 61 crystals, our DFT code and VASP agreed within 0.05 eV on a centre and 1 point on a share nine times in ten, but another choice of orbitals often changes a share by 10 to 60% of itself, and typically moves a centre by 0.1 eV, or by 0.3 for an early metal's d and 0.7 for a metal's p."}, "notes": ["Our DFT code projects the states on free atoms' orbitals, made orthogonal by Löwdin's method, and our own script averages over energy, so counts and shares are approximate.", "A shell's centre is the mean energy of the middle 80% of its filled states, over all its element's atoms, and its marks are the means around their 10% and 90% points. Its count includes its share of the bonds, so a formally empty shell has one too.", "Energies are from the Fermi level, and states are counted down to −12 eV, or −17 for Y 4d. A shell may have gaps between its marks, so its centre is a mean and needn't be a level. Weight in a distant band can pull a mark far out, and the centre too.", "Densities of states are of both spins, and are converged to about 5%, except beside narrow peaks and in dips. Those at the Fermi level are averaged over about 0.1 eV, so beside a steep edge they take in its tail.", "The rest of the states lies in shells that aren't named, such as most elements' outer s, or in no orbital, as between the atoms. Most metals' empty p shells aren't projected on, so their neighbours' counts and shares take in part of that weight.", "The d shell of Y is wide enough to take in part of the neighbours' states, so its weight in the filled states and at the Fermi level can be too high."], "caution": "The crystal's structure or ground state is in some doubt; see the notes after the results.", "values": {"filled_shells": {"Y 4d": {"electrons_per_atom": 2.5, "centre_eV": -2.67, "lower_mark_eV": -4.7, "upper_mark_eV": -0.7}, "Ni 3d": {"electrons_per_atom": 8.9, "centre_eV": -1.87, "lower_mark_eV": -3.4, "upper_mark_eV": -0.6}, "Rh 4d": {"electrons_per_atom": 8.5, "centre_eV": -2.64, "lower_mark_eV": -4.2, "upper_mark_eV": -0.7}}, "states_at_the_fermi_level_per_eV_per_atom": 0.88, "mean_states_per_eV_per_atom_in_ranges_from_the_fermi_level": {"−1.5 to 0 eV": 1.65, "−0.3 to 0 eV": 0.93, "0 to 0.3 eV": 0.77, "0 to 1.5 eV": 0.52}, "shares_at_the_fermi_level_percent": {"Ni 3d": 68, "Rh 4d": 9, "Y 4d": 6, "the rest": 17}, "states_at_the_fermi_level_per_eV_per_atom_of_its_element": {"Y 4d": 0.66, "Ni 3d": 1.03, "Rh 4d": 0.91}}, "structure": {"cell": {"a": 4.829, "c": 24.504}, "sites": [["Y", "3a", 0, 0, 0], ["Mg", "3a", 0, 0, 0.1268], ["Mg", "3a", 0, 0, 0.4957], ["Mg", "3a", 0, 0, 0.6137], ["Ni", "3a", 0, 0, 0.8108], ["Ni", "9b", 0.1674, 0.8326, 0.3983], ["Ni", "9b", 0.1667, 0.8333, 0.8902], ["Rh", "3a", 0, 0, 0.3097]], "relaxed_in": "r²SCAN", "starting_structure": "a calculated one, made by putting other elements into a structure from the Materials Project or the Crystallography Open Database and relaxing it with the learned potential PET-OMat"}, "ground_state": {"method": "r²SCAN", "program": "our DFT code", "energy_above_hull_meV_per_atom": 27, "magnetic_order": "ferromagnetic", "kind_of_order_is_decided_in_this_method": false}, "notes_on_the_results": {"notes": ["Within 1.5 eV of the Fermi level the density of states, per eV and atom and averaged over about 0.1 eV, is highest (2.56) at −1.10 eV. Within 1.5 eV of the Fermi level it is lowest (0.39) at +0.80 eV.", "The remaining notes are on the crystal's structure and ground state.", "The magnetic order is undecided, since the lowest states are too close to rank with confidence. DFT often gives a metal weak moments that the real one lacks, so this one's may not be real."]}, "run_times": {"this_property": ["Our DFT code, r²SCAN single point with density of states (12 atoms, 9×9×9 k-mesh, 16×16×16 k-mesh for the density of states, spin-polarised): 4.3 min on 16 vCPUs (AMD EPYC)."]}}